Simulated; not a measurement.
{"material": "amorphous SiO₂/largely crystalline HfO₂ with an oxide layer of 50% Ce and 50% Sr", "family": "dipole layers between amorphous silica and largely crystalline hafnia", "design": {"dopant": "Sr", "codopant": "Ce", "share": 50}, "added_cations_1e14_per_cm2": {"Ce": 3.63, "Sr": 3.63}, "method": "Learned potentials made this structure. NEP89 quenched the two films, and PET-MAD relaxed them, and then, with every mass set to 25 u, melted the middle of the stack at 5000 K, held it at 3200 K for 4.5 ps, cooled it to 1400 K in 9 ps and then to 100 K, and relaxed it. r²SCAN at 500 eV (PAW, Γ point, dipole correction) then relaxed it for up to 12 steps, towards 0.12 eV/Å. Atoms tagged 0 stayed where the potentials put them, and those tagged 2 moved as one body. The undoped stacks' and crystalline oxides' values were calculated beforehand in the DFT code, with the same PAW files. A threshold shift is the vacuum step of a blank, which is the same stack with a layer of HfO₂, less this stack's.", "check_against_measurements": "This method missed its check: for six elements, differences between mean shifts were 0.32 V off, where 0.25 was allowed and predicting no change gives 0.44. That supports a large change's direction, and not its size. The other quantities are unchecked. No measured shift was compared for Ce. Measured with Sr alone, in other stacks: the most negative of five caps of unknown dose (Kirsch et al., Applied Physics Letters, 2008), whose shifts were 0.25 to 0.6 V in size (Sivasubramani et al., VLSI Symposium 2007).", "limits": "There is no silicon channel, gate metal or fixed charge, and the layer was put at the interface by hand. The potentials have no explicit long-range electrostatics. PET-MAD's energies favour large dipoles more than r²SCAN's do, so it probably exaggerates differences between layers. The slab's free faces can set its gap. The melt's height is fixed by an assumed volume for each oxide, which the added thickness mostly repeats.", "note": "This is one small glass. Its step scatters from glass to glass by 0.6 to 1.2 V, depending on the layer, so only the mean of many is a prediction. A state's shares are as the DFT code divides it among the atoms, and another division would give other shares.", "zero_of_the_shifts": "The blank only adds HfO₂ to HfO₂, which should shift nothing, yet its vacuum step lies 0.26 ± 0.05 V from that of the stack with no layer, for an unknown cause. So the zero of these shifts is unsure by about that much, and those from the blank were mostly more negative than the measured ones.", "threshold_shift_of_all_cells_V": {"mean": -0.709, "standard_error": 0.071, "cells": 123, "mean_from_the_stack_with_no_layer": -0.44}, "r2SCAN": {"vacuum_step_hafnia_less_silica_eV": -0.139, "slab_gap_eV": 1.86, "highest_filled_state_shares": {"Si": 0.0, "O": 0.95, "Hf": 0.05, "Ce": 0.0, "Sr": 0.0}, "lowest_empty_state_shares": {"Si": 0.0, "O": 0.03, "Hf": 0.0, "Ce": 0.96, "Sr": 0.0}, "threshold_shift_V": -1.334, "largest_force_left_eV_per_angstrom": 0.169, "dopants": {"Ce": {"effective_coordination_number": 5.6, "oxygen_bond_angstrom": 2.256, "share_of_its_oxygens_on_Si": 0.21, "share_of_its_oxygens_on_Hf": 0.79}, "Sr": {"effective_coordination_number": 5.39, "oxygen_bond_angstrom": 2.545, "share_of_its_oxygens_on_Si": 0.72, "share_of_its_oxygens_on_Hf": 0.39}}, "Si_O_Si_bridges": 41, "oxygens_on_one_Si": 14, "O_O_bonds": 0}, "structure_from_the_learned_potentials": {"cell_angstrom": [10.5, 10.5, 29.0], "elements": "Si Si O O O O O Si O O Si O O O Si O O O Si O O Si Si O O O O Si O O O O Si O Si O Si O Si O O O O O Si O Si Si Si O O Si Si O O O O O O Si O O O O O Si O Si Si O Si O O O O Hf O Hf Hf Hf O O O O O O Hf Hf Hf O O O Hf Hf Hf O O O O O Hf O O O O Hf Hf O O Hf O Hf O O O Hf Hf O O O Hf Hf O O Hf O Hf Hf O Hf O Hf O O O O O O O O O O O O O O O Ce O Sr O Sr O Ce Sr O Sr O Ce Ce O O O O", "tags": "00011101010000001100100100011011000111101101111110000000010110110001011022212212211211211212211211212222111122221212121212111122212211111111222211111111111111111111", "positions_angstrom": [[7.484, 8.54, 6.169], [7.099, 0.85, 6.157], [1.597, 6.34, 5.826], [1.092, 10.227, 11.892], [3.97, 5.565, 10.547], [8.327, 9.52, 11.406], [4.735, 9.194, 8.835], [2.486, 10.408, 11.187], [6.748, 2.186, 5.291], [5.578, 4.246, 12.2], [2.865, 2.581, 6.294], [6.34, 3.605, 7.401], [8.898, 7.745, 6.215], [1.711, 3.65, 5.857], [1.023, 4.974, 6.468], [5.766, 0.5, 7.057], [2.164, 5.678, 12.436], [10.293, 2.848, 11.729], [5.43, 6.338, 5.932], [4.28, 2.982, 5.654], [6.676, 0.124, 9.629], [6.027, 9.98, 8.307], [9.657, 0.68, 7.987], [9.751, 4.421, 9.715], [5.428, 6.012, 7.547], [2.886, 7.628, 7.783], [1.308, 4.886, 8.07], [2.384, 5.225, 10.954], [1.222, 6.203, 10.249], [9.919, 5.189, 6.276], [2.69, 1.174, 10.168], [7.501, 0.223, 13.47], [6.574, 5.019, 8.184], [10.076, 2.051, 8.782], [5.82, 3.424, 5.86], [2.16, 3.729, 10.305], [10.163, 2.983, 13.378], [4.545, 6.168, 13.769], [9.568, 7.623, 14.969], [6.456, 7.503, 5.502], [8.856, 2.415, 14.242], [6.474, 8.28, 13.036], [7.07, 8.876, 7.717], [0.64, 7.266, 14.511], [5.151, 4.398, 10.667], [6.422, 4.89, 9.776], [7.728, 9.241, 12.941], [5.124, 4.693, 13.73], [8.164, 0.177, 10.274], [3.097, 2.569, 7.893], [2.08, 8.963, 5.697], [1.762, 10.338, 6.528], [2.645, 7.499, 6.178], [8.332, 1.097, 7.177], [2.472, 10.2, 7.971], [7.482, 9.965, 5.357], [10.321, 6.966, 8.227], [3.714, 10.311, 12.245], [4.007, 6.961, 5.489], [0.29, 5.568, 9.102], [2.645, 8.94, 10.256], [2.395, 1.121, 5.773], [9.277, 10.154, 9.173], [4.601, 3.03, 10.002], [0.201, 0.15, 6.857], [9.241, 6.435, 7.106], [7.943, 5.784, 7.797], [9.662, 2.789, 10.217], [3.154, 8.936, 8.705], [4.118, 3.613, 14.396], [3.097, 2.6, 9.538], [5.884, 4.93, 5.204], [5.662, 4.211, 21.779], [5.665, 7.711, 21.772], [8.19, 0.718, 21.973], [0.485, 7.934, 19.638], [8.187, 7.716, 21.97], [4.406, 0.711, 23.356], [5.668, 0.635, 19.614], [9.656, 4.213, 23.368], [2.936, 7.708, 21.963], [4.638, 2.304, 19.079], [6.974, 2.513, 20.129], [0.415, 0.724, 21.775], [4.217, 6.184, 19.503], [1.369, 5.96, 20.002], [4.407, 4.209, 23.362], [8.04, 2.702, 18.314], [1.731, 8.304, 15.984], [5.696, 2.463, 23.736], [7.228, 9.449, 16.012], [0.412, 4.211, 21.785], [9.656, 7.714, 23.357], [7.989, 5.81, 18.452], [0.416, 4.026, 19.564], [3.256, 2.457, 23.791], [1.704, 9.478, 20.219], [4.034, 4.425, 17.744], [0.448, 9.466, 23.719], [2.96, 1.888, 16.062], [1.824, 9.462, 22.252], [0.414, 7.71, 21.774], [2.94, 0.714, 21.966], [3.257, 9.459, 23.777], [1.001, 2.478, 14.14], [0.737, 0.693, 19.616], [5.238, 4.229, 19.588], [1.611, 2.49, 20.19], [8.506, 5.969, 23.79], [9.659, 0.715, 23.36], [5.667, 0.721, 21.777], [1.82, 2.461, 22.265], [8.485, 6.465, 15.248], [5.696, 9.462, 23.724], [7.058, 0.83, 18.165], [7.072, 5.964, 22.262], [8.328, 4.332, 15.156], [8.188, 4.214, 21.982], [3.531, 8.876, 15.017], [3.258, 5.964, 23.788], [5.547, 7.821, 19.63], [7.075, 9.466, 22.26], [1.277, 4.452, 17.823], [6.65, 7.414, 17.94], [7.498, 0.859, 15.323], [9.191, 0.684, 16.516], [4.405, 7.708, 23.352], [1.82, 5.958, 22.264], [8.509, 9.465, 23.788], [2.641, 5.892, 18.111], [0.446, 5.966, 23.736], [7.072, 2.465, 22.267], [9.835, 9.714, 19.309], [1.529, 0.478, 17.856], [6.942, 9.373, 20.134], [9.995, 2.179, 18.713], [6.783, 5.943, 20.138], [8.977, 4.394, 19.516], [9.317, 7.228, 18.774], [5.387, 1.044, 15.311], [8.508, 2.464, 23.796], [5.696, 5.963, 23.728], [0.448, 2.461, 23.739], [2.936, 4.21, 21.979], [6.555, 4.244, 18.137], [8.379, 1.782, 10.568], [9.925, 4.556, 13.813], [4.864, 2.882, 16.484], [9.983, 8.455, 16.301], [5.775, 7.496, 15.421], [1.65, 7.816, 18.011], [1.938, 4.925, 14.619], [1.414, 10.249, 15.25], [8.308, 9.312, 17.807], [4.372, 7.829, 12.132], [6.424, 4.682, 14.717], [0.344, 8.028, 11.971], [7.255, 2.679, 16.275], [0.7, 1.534, 16.327], [3.387, 0.414, 14.441], [8.862, 4.462, 17.044], [4.595, 9.495, 19.144], [9.055, 8.503, 13.651], [2.826, 6.552, 16.233]]}, "structure_after_r2SCAN": {"cell_angstrom": [10.5, 10.5, 29.0], "elements": "Si Si O O O O O Si O O Si O O O Si O O O Si O O Si Si O O O O Si O O O O Si O Si O Si O Si O O O O O Si O Si Si Si O O Si Si O O O O O O Si O O O O O Si O Si Si O Si O O O O Hf O Hf Hf Hf O O O O O O Hf Hf Hf O O O Hf Hf Hf O O O O O Hf O O O O Hf Hf O O Hf O Hf O O O Hf Hf O O O Hf Hf O O Hf O Hf Hf O Hf O Hf O O O O O O O O O O O O O O O Ce O Sr O Sr O Ce Sr O Sr O Ce Ce O O O O", "tags": "00011101010000001100100100011011000111101101111110000000010110110001011022212212211211211212211211212222111122221212121212111122212211111111222211111111111111111111", "positions_angstrom": [[7.484, 8.54, 6.169], [7.099, 0.85, 6.157], [1.597, 6.34, 5.826], [0.963, 10.12, 11.715], [3.908, 5.573, 10.48], [8.314, 9.614, 11.429], [4.735, 9.194, 8.835], [2.396, 10.361, 11.147], [6.748, 2.186, 5.291], [5.549, 4.453, 12.215], [2.865, 2.581, 6.294], [6.34, 3.605, 7.401], [8.898, 7.745, 6.215], [1.711, 3.65, 5.857], [1.023, 4.974, 6.468], [5.766, 0.5, 7.057], [2.102, 5.438, 12.476], [10.302, 3.05, 11.634], [5.43, 6.338, 5.932], [4.28, 2.982, 5.654], [6.666, 0.109, 9.644], [6.027, 9.98, 8.307], [9.657, 0.68, 7.987], [9.689, 4.465, 9.609], [5.428, 6.012, 7.547], [2.886, 7.628, 7.783], [1.308, 4.886, 8.07], [2.366, 5.178, 10.966], [1.209, 6.178, 10.28], [9.919, 5.189, 6.276], [2.672, 1.154, 10.154], [8.042, 0.621, 13.44], [6.574, 5.019, 8.184], [10.076, 2.051, 8.782], [5.82, 3.424, 5.86], [2.133, 3.706, 10.261], [10.219, 3.537, 13.203], [4.54, 6.736, 13.338], [9.795, 8.128, 15.149], [6.456, 7.503, 5.502], [8.923, 2.976, 14.062], [6.537, 8.894, 13.229], [7.07, 8.876, 7.717], [0.847, 7.699, 14.727], [5.11, 4.454, 10.676], [6.393, 4.907, 9.771], [7.952, 9.583, 13.05], [5.281, 5.349, 13.609], [8.179, 0.23, 10.276], [3.097, 2.569, 7.893], [2.08, 8.963, 5.697], [1.762, 10.338, 6.528], [2.645, 7.499, 6.178], [8.332, 1.097, 7.177], [2.472, 10.2, 7.971], [7.482, 9.965, 5.357], [10.321, 6.966, 8.227], [3.637, 10.309, 12.196], [4.007, 6.961, 5.489], [0.293, 5.587, 9.099], [2.681, 8.902, 10.241], [2.395, 1.121, 5.773], [9.248, 10.162, 9.159], [4.585, 3.03, 10.08], [0.201, 0.15, 6.857], [9.241, 6.435, 7.106], [7.943, 5.784, 7.797], [9.641, 2.862, 10.16], [3.154, 8.936, 8.705], [4.472, 4.405, 14.643], [3.094, 2.586, 9.547], [5.884, 4.93, 5.204], [6.062, 4.703, 21.512], [6.064, 8.204, 21.505], [8.589, 1.21, 21.706], [0.657, 8.465, 19.471], [8.586, 8.208, 21.703], [4.805, 1.203, 23.089], [5.943, 1.236, 19.397], [10.055, 4.706, 23.101], [3.335, 8.2, 21.696], [4.936, 2.947, 19.019], [7.497, 2.815, 19.846], [0.814, 1.216, 21.508], [4.525, 6.787, 19.361], [1.699, 6.446, 19.787], [4.806, 4.701, 23.095], [8.395, 3.124, 17.971], [1.988, 9.038, 16.035], [6.095, 2.955, 23.469], [7.46, 9.99, 15.871], [0.811, 4.703, 21.518], [10.055, 8.206, 23.09], [8.358, 6.293, 18.01], [0.773, 4.511, 19.3], [3.656, 2.949, 23.524], [2.027, 9.955, 19.954], [4.372, 5.039, 17.616], [0.847, 9.958, 23.452], [3.073, 2.398, 15.879], [2.223, 9.954, 21.985], [0.813, 8.202, 21.507], [3.339, 1.206, 21.699], [3.656, 9.951, 23.51], [1.032, 3.124, 14.06], [1.095, 1.145, 19.335], [5.6, 4.934, 19.384], [1.989, 2.942, 19.896], [8.905, 6.461, 23.523], [10.058, 1.207, 23.093], [6.066, 1.213, 21.51], [2.219, 2.953, 21.998], [8.817, 6.973, 15.745], [6.095, 9.954, 23.457], [6.952, 1.484, 17.675], [7.471, 6.456, 21.994], [8.403, 4.861, 14.911], [8.587, 4.707, 21.715], [3.811, 9.675, 15.387], [3.657, 6.456, 23.521], [5.863, 8.377, 19.413], [7.474, 9.958, 21.993], [1.626, 5.03, 17.554], [6.898, 7.954, 17.722], [7.588, 1.43, 15.173], [9.17, 1.575, 16.536], [4.804, 8.201, 23.084], [2.219, 6.451, 21.997], [8.908, 9.957, 23.521], [2.947, 6.488, 17.982], [0.846, 6.458, 23.469], [7.471, 2.957, 22.0], [10.08, 10.26, 19.202], [1.617, 0.581, 17.45], [7.299, 9.945, 19.824], [10.393, 2.676, 18.475], [7.127, 6.447, 19.837], [9.368, 4.974, 19.154], [9.514, 7.798, 18.558], [5.534, 1.53, 15.018], [8.907, 2.956, 23.528], [6.095, 6.455, 23.461], [0.847, 2.953, 23.472], [3.336, 4.702, 21.712], [6.914, 4.711, 17.926], [8.373, 1.844, 10.529], [9.878, 5.138, 13.445], [5.01, 3.283, 16.532], [10.189, 9.275, 16.222], [5.714, 8.067, 15.386], [1.834, 8.291, 17.903], [2.158, 5.385, 14.813], [1.589, 10.772, 14.803], [8.448, 9.865, 17.709], [4.972, 8.271, 11.61], [6.725, 5.718, 14.279], [0.538, 7.804, 12.207], [7.181, 3.378, 15.818], [0.834, 1.938, 16.03], [3.632, 0.895, 14.259], [9.203, 4.661, 16.709], [4.9, 10.052, 18.978], [9.169, 8.651, 13.706], [3.204, 7.258, 16.148]]}, "run_times": ["melt and quench of 2 cells with the learned potential PET-MAD, 64 runs (164 atoms): 2,319 to 6,924 s each on 4 vCPUs (AMD EPYC, Intel Xeon).", "r²SCAN relaxation, 128 runs (164 atoms): 512 to 8,379 s each on 16 vCPUs (AMD EPYC, Intel Xeon).", "HSE06 single point, 4 runs (164 atoms): 915 to 1,430 s each on 16 vCPUs (Intel Xeon)."]}